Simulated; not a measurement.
{"formula": "SrAg3Au9", "space_group": "C2/m", "property": "optical response and colour of a metal", "method": {"name": "r²SCAN", "program": "dft", "known_error": "In our tests on 21 metals, its reflectance near 633 nm missed the measured one by 4 percentage points in the median, but by 19 to 28 in copper, TiN and AuAl₂, and in an earlier test by 38 in VN."}, "notes": ["The spectrum is that of independent particles, without local fields or spin–orbit coupling. The free electrons' damping isn't calculated, but taken as 0.1 eV. The transitions between bands are smeared by 0.1 eV, and their lifetimes, which would smooth peaks and dips, are left out.", "A reflectance is a flat surface's at normal incidence, and the colour is that of its mirror reflection in daylight. They and ε are means over polarisations. The film is free-standing and has that mean ε, and the sunlight is AM1.5G. The sphere is far smaller than the wavelength, and a value for a range is a mean over photon energy.", "r²SCAN puts the filled d bands of Ag and Au too high, so any transitions from them begin too low, in a true metal by some tenths of an eV.", "The lowest plasmon is taken as the first energy at which ε₁ rises through zero with an ε₂ under 2, or under 5 if that zero is sharp."], "structure": {"cell": {"a": 5.639, "b": 13.335, "c": 7.243, "beta": 112.8}, "sites": [["Sr", "2a", 0, 0, 0], ["Ag", "2c", 0, 0, 0.5], ["Ag", "4e", 0.25, 0.25, 0], ["Au", "2d", 0, 0.5, 0.5], ["Au", "8j", 0.1082, 0.3908, 0.2172], ["Au", "8j", 0.1694, 0.175, 0.3475]], "relaxed_in": "r²SCAN", "starting_structure": "a calculated one from the Alexandria database"}, "values": {"unscreened_plasma_energy_of_free_electrons_eV": 5.19, "least_unscreened_plasma_energy_over_polarisations_eV": 4.89, "polarisation_of_plasmon_and_onset": "none, as they are those of the mean ε", "lowest_plasmon_eV": null, "interband_onset_eV": null, "reflectance_percent": {"450 nm": 48, "550 nm": 69, "633 nm": 75, "650 nm": 76}, "permittivity_at_633_nm": {"ε1": -13, "ε2": 9.2}, "interband_ε2": {"0.5 eV": 94, "0.75 eV": 76, "1 eV": 44, "1.25 eV": 25, "1.5 eV": 17, "2 eV": 8.6, "3 eV": 6.9, "5 eV": 4.9}, "plasmonic_quality_−ε1/ε2_at_633_nm": 1.4, "colour_CIELAB": {"L*": 86, "a*": 0, "b*": 18, "C*": 18}, "sunlight_absorbed_by_an_opaque_piece_percent": 28, "daylight_through_a_10_nm_film_percent": 43, "width_of_hyperbolic_range_eV": 0.0, "absorption_of_a_small_sphere_in_water_um2_per_um3": {"400 to 700 nm": 30, "700 to 1350 nm": 3.1}, "mean_interband_ε2_from_800_to_2500_nm": 49}, "ground_state": {"method": "r²SCAN", "program": "dft", "energy_above_hull_meV_per_atom": 54, "magnetic_order": "none"}, "notes_on_the_results": {"notes": ["The free electrons' plasma energy is 5.19 eV (5.3 at 52° from c, 5.3 along b and 4.9 at 29° from a). The mean ε₁ first rises through zero at 6.56 eV, but with an ε₂ of 2.8 that is too damped to count as a plasmon. With such a loss a zero counts only if its width is under a fifth of its energy, and this one's width is more than that energy. The mean ε has no plasmon up to 23 eV.", "The mean ε₂ of the transitions between bands is already over 1 at 0.3 eV, the lowest energy that is looked at, so no onset is given.", "At 633 nm, by axis, ε is −15 + 7.2i along b, −15 + 7.6i perpendicular to the ab plane and −9.0 + 13i along a. Depending on the polarisation, the reflectance runs from 64 to 82%, a contrast of 17 points by the unrounded values.", "The absorption of a small sphere of it in water has no strong, clear peak between 0.5 and 5 eV, but rises to 96 μm² per μm³ by 5 eV. The sphere's plasmon needs ε₁ near −3.5 and a small ε₂.", "From 6.41 eV to 6.78 eV, ε₁ is negative for one polarisation and positive for another. But to count as hyperbolic it has to be larger in size than ε₂ in both, and no such range is 0.05 eV wide. Within that stretch it comes nearest at 6.62 eV, where ε is −0.13 + 2.6i at 10° from a and 0.14 + 2.9i along b."]}, "run_times": {"this_property": ["r²SCAN single point with independent-particle optics (13 atoms, 288 k-points, 199 bands, k·p interpolation between the k-points): 2.2 min on 16 vCPUs (Intel Xeon)."]}}